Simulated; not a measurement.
{"formula": "Ni3Pt2", "space_group": "P2_1/m", "property": "magnetic ground state among collinear orders", "method": {"name": "r²SCAN", "program": "dft", "known_error": "On metals of V to Ni other than oxides and halides in our tests, it told rightly whether a magnet has a net moment or is an antiferromagnet in 82 of 96, made strong magnets' net moments 14% too large on average, and gave moments to 13 of 22 that have no magnetic order. Its competing phases and elements may have used any of our builds. Put on one zero, their energies agreed within 0.13 meV per atom in nine of ten, but about one magnetic run in fifty ended in another state."}, "notes": ["The moments are spins alone, and a site's is that within a sphere whose radius is about 0.4 of its atom's shortest bond.", "A label such as Ni1 counts that element's sites, in the structure's order.", "The values with spin–orbit coupling rest on a further run, with no atom moved and the spins started along c. All the others leave it out.", "Moments that are too large can reverse the polarisation's sign, as they do in iron.", "In our tests r²SCAN made most magnetic metals' net moments too large, a few by over half. A weak moment can be several times too large, and even a large one may not be real."], "caution": "Some of these results are doubtful; see the notes after them.", "values": {"magnetic_order": "ferromagnetic", "kind_of_order_is_decided_in_this_method": false, "net_moment_μB_per_formula_unit": 2.98, "magnetisation_T": 0.54, "site_moments_μB": {"Ni1": 0.82, "Ni2": 0.97, "Ni3": 0.98, "Pt1": 0.16, "Pt2": 0.29}, "spin_polarisation_at_fermi_level_percent": -55, "with_spin_orbit": {"sizes_of_spin_moments_μB": {"Ni": {"from": 0.82, "to": 0.96}, "Pt": {"from": 0.14, "to": 0.29}}, "net_spin_moment_μB_per_formula_unit": 2.91}, "without_it_on_the_same_k_points": {"sizes_of_spin_moments_μB": {"Ni": {"from": 0.82, "to": 0.97}, "Pt": {"from": 0.14, "to": 0.3}}, "net_spin_moment_μB_per_formula_unit": 2.96}, "list_of_orders": [{"order": "parallel spins", "energy_meV_per_magnetic_atom": 0}, {"order": "spins opposed in none of the Ni1–Ni1 pairs at 2.42 Å, none of the Ni2–Ni2 pairs at 2.47 Å, none of the Ni2–Ni3 pairs at 2.55 Å and all of the Ni3–Ni3 pairs at 4.83 Å", "energy_meV_per_magnetic_atom": 3.7}, {"order": "spins opposed in all of the Ni1–Ni1 pairs at 2.42 Å, all of the Ni2–Ni2 pairs at 2.47 Å, none of the Ni2–Ni3 pairs at 2.55 Å and none of the Ni3–Ni3 pairs at 4.83 Å", "energy_meV_per_magnetic_atom": 36}]}, "structure": {"cell": {"a": 4.544, "b": 2.661, "c": 10.737, "beta": 97.63}, "sites": [["Ni", "2e", 0.0458, 0.25, 0.4105], ["Ni", "2e", 0.4468, 0.25, 0.5915], ["Ni", "2e", 0.6513, 0.25, 0.2153], ["Pt", "2e", 0.2514, 0.25, 0.9982], ["Pt", "2e", 0.8465, 0.25, 0.7797]], "relaxed_in": "r²SCAN", "starting_structure": "a calculated one from the Alexandria database"}, "ground_state": {"method": "r²SCAN", "program": "dft", "energy_above_hull_meV_per_atom": 94}, "notes_on_the_results": {"notes": ["By their coarse meshes of k-points, the list's energies can be several meV off.", "The polarisation is averaged over about 0.1 eV, and is negative since it favours the minority spin.", "Another structure of this formula, one from Alexandria in space group P-1, lies 55 meV per atom below the crystal.", "The magnetic order is undecided, since the lowest states are too close to rank with confidence. One of them has opposed spins and no net moment, and the values are for another.", "This is the lowest state found from 35 collinear starts. The list's distances and energies, per Ni, are from rougher runs with fewer k-points, on the structure relaxed from parallel spins. With the two compared states relaxed and with the full k-points, the best other state lies 3.9 meV per Ni higher. The list leaves out further states, from +42 up."]}}